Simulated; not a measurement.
{"formula": "VFe4Rh", "space_group": "Cmmm", "property": "magnetic moments under pressure", "method": {"name": "r²SCAN, from cells of slightly less and more volume with the shape and atoms relaxed, at 0 K", "program": "dft", "known_error": "In our tests of r²SCAN on three strongly magnetic metals, the net moment's fall with pressure was within 12% of the measured one in two of them, but three times too small in YFe₂, and in 29 crystals whose d ln m/d ln V was 1 or more, another meta-GGA found no magnetic order in half, and typically differed by a factor of two in the rest."}, "notes": ["The remaining notes are on the crystal's structure and ground state.", "r²SCAN can give a metal moments that are too large, or that the real one lacks, and can choose the wrong order."], "caution": "The crystal's structure or ground state is in some doubt; see the notes after the results.", "values": {"log_moment_slope_with_log_volume": 0.81, "hydrostatic_bulk_modulus_GPa": 171}, "structure": {"cell": {"a": 4.089, "b": 9.058, "c": 4.083}, "sites": [["V", "2a", 0, 0, 0], ["Fe", "4i", 0, 0.3288, 0], ["Fe", "4j", 0, 0.1719, 0.5], ["Rh", "2c", 0.5, 0, 0.5]], "relaxed_in": "r²SCAN", "starting_structure": "a calculated one from the Alexandria database"}, "ground_state": {"method": "r²SCAN", "program": "dft", "energy_above_hull_meV_per_atom": 0, "magnetic_order": "ferrimagnetic"}, "notes_on_the_results": {"notes": ["With 2% less and more volume (steps of 0.02 in ln V), and the shape and atoms relaxed, in the same magnetic order, the pressure changes by +3.56 and −3.27 GPa, which is a bulk modulus of 171 GPa. Each 1% of volume changes a by 0.29%, b by 0.40% and c by 0.32%.", "The integral of the spin density's size, which is 2.54 μB per atom, changes by −1.66% when squeezed and by +1.58% when stretched, so d ln m/d ln V is 0.81. The net moment changes by −0.099 and +0.095 μB per formula unit.", "The remaining notes are on the crystal's structure and ground state.", "The ground state leaves out spin–orbit coupling, which is strong on Rh, and can change or remove the moments, and with them the order and any gap."]}, "run_times": {"this_property": ["r²SCAN relaxation in a fixed cell, 6 runs (6 atoms, 1,152 k-points, spin-polarised): from 7 s (2 steps) to 73 s (3 steps) on 16 vCPUs, summing to 2.8 min."]}}